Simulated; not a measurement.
{"formula": "BaCuSF", "space_group": "P4/nmm", "property": "relaxed structure and ground state", "method": {"name": "MS2", "program": "VASP 6.6.1", "in_general": "The crystal is relaxed with density functional theory in VASP, a plane-wave PAW code, using MS2, a meta-GGA functional, with spin. DFT starts from a learned potential's guess (PET-MAD or PET-OMat) where that lies near the starting structure, and from the starting structure too where the guess goes far. A few collinear magnetic orders are tried wherever a moment survives, and the relaxation keeps the starting symmetry unless such an order lowers it. All this is at 0 K, for perfectly ordered crystals, without zero-point energy, spin–orbit coupling, a Hubbard U or long-range dispersion forces. VASP gives the energies, forces and stresses, and our own optimiser moves the atoms and the cell, with the stress corrected for the finite cutoff. In our tests, runs on one structure settled in states up to 0.17 eV per atom apart, and volumes were up to 8% too small."}, "values": {"volume_Å3_per_atom": 18.76, "density_g_per_cm3": 5.58, "formation_energy_eV_per_atom": -2.077, "band_gap_eV": 1.74, "least_direct_gap_eV": 1.74, "magnetic_order": "none"}, "structure": {"origin_choice": 2, "cell": {"a": 4.075, "c": 9.035}, "sites": [["Ba", "2c", 0.25, 0.25, 0.3203], ["Cu", "2a", 0.75, 0.25, 0], ["S", "2c", 0.25, 0.25, 0.8554], ["F", "2b", 0.75, 0.25, 0.5]], "relaxed_in": "MS2", "starting_structure": "a calculated one from the Materials Project", "before_relaxation": {"space_group": "P4/nmm", "origin_choice": 2, "cell": {"a": 4.13, "c": 9.106}, "sites": [["Ba", "2c", 0.25, 0.25, 0.3199], ["Cu", "2a", 0.75, 0.25, 0], ["S", "2c", 0.25, 0.25, 0.8565], ["F", "2b", 0.75, 0.25, 0.5]]}}, "notes_on_the_results": {"notes": ["Relaxed BaCuSF: space group P4/nmm, 8 atoms in the primitive cell, 18.76 Å³ per atom, 5.58 g/cm³", "Neighbours: Ba has 4 F at 2.61 Å and 4 S at 3.29 Å [BaF₄S₄ square antiprism]. Cu has 4 S at 2.42 Å and 4 Cu at 2.88 Å [CuS₄ tetrahedron, angles 107 to 115°]. S has 4 Cu at 2.42 Å and 4 Ba at 3.29 Å. F has 4 Ba at 2.61 Å. The shortest Ba–Cu distance is 3.54 Å.", "Formation energy: −2.077 eV per atom, from bcc Ba (space group Im-3m), fcc Cu (space group Fm-3m), orthorhombic S₈ (space group Fddd) and F₂ molecules.", "Magnetism: no moments survive from a start with parallel spins.", "Band gap (MS2): 1.74 eV, direct, at Γ."]}, "run_times": {"this_calculation": ["VASP, MS2 single point, 2 runs (8 atoms): 3.5 min (128 k-points) and 3.6 min (32 k-points, spin-polarised, light settings) on 4 vCPUs (AMD EPYC).", "The learned potential PET-OMat, finite-difference Hessian to precondition DFT's relaxation (8 atoms): 10 s on 4 vCPUs (AMD EPYC).", "VASP, MS2 relaxation (8 atoms, 32 k-points, 3 steps): 3.5 min on 16 vCPUs (AMD EPYC).", "VASP, MS2 single point with band energies (8 atoms, 64 k-points, bands at 66 k-points): 7.9 min on 4 vCPUs (AMD EPYC).", "Together these used 2.0 vCPU-hours."]}}